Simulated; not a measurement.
{"property": "adsorption energy", "adsorbate": "InMe3", "adsorbate_name": "trimethylindium", "adsorbate_formula": "C3H9In", "surface": "Ru(0001), with a full layer of H in fcc hollows", "series": ["Adsorption of the compounds MMe3 on Ru(0001), with a full layer of H in fcc hollows, changing the central atom M", "Adsorption of InMe3 on Ru(0001), changing how the surface is ended"], "definition": "The energy of the slab with one adsorbate, less those of the relaxed clean slab and the free adsorbate, so that a negative one means binding. It has no zero-point, thermal or spin–orbit term.", "method": "Plane-wave PAW DFT, with a dipole correction and Gaussian smearing of 0.2 eV, extrapolated to none. r²SCAN+rVV10 relaxed the slabs at a cutoff of 570 eV with a shifted 2×2 mesh, and their energies are single points with a shifted 3×3 mesh. rev-vdW-DF2 and vdW-DF2 each relaxed the lowest structure and its references again, with no search of its own (so a looser form may be lower in it) and with the slab scaled to its own lattice, at 510 eV (570 for vdW-DF2). The free adsorbate is in a box, at Γ with 0.01 eV of smearing, relaxed from a conformer that the learned potential OrbMol chose. The DFT code's cutoffs are the middle of a smooth edge, and its single points have its search for lower electronic states. The slab's runs have no spin.", "slab": "The slab was cut from the bulk crystal, with 4 atomic layers. The lowest 2 are held at the bulk's places. Its cell has 64 Ru and 16 H, and one adsorbate on one side, which is 0.99 per nm².", "search": "The learned potential PET-MAD with D3 and another learned potential proposed poses from 240 starts and 48 further moves. DFT took a few steps in 10 trials, and went on to relax 4. The search was for the whole molecule, and didn't look for its reactions, whose products may lie much lower. Starts were put in contact, so a barrier may lie between the gas and a structure here.", "known_errors": "This sort of face wasn't checked against measurements. On others r²SCAN+rVV10 mostly bound small adsorbates too strongly, with mean errors of 23% for atoms, radicals and CO on bare metals, 31% for other molecules there and 41% on bare conducting compounds. Against the RPA on its own structures, on Cu, Ru, Mo and TiN, r²SCAN+rVV10 bound molecules more strongly by 0.42 eV on average (44%, in 38 cases), and atoms and radicals by 0.45 eV (12%, in 17). rev-vdW-DF2 did so by 21% and 13%. In 70 random cases, two searches that were at least as thorough as this one differed by over 0.05 eV in five (by up to 1.2 eV, or about 50%), and in a sixth only one of them found a minimum with the molecule whole. So a lower structure is missed in a few per cent or more. In 25 cases, 1.3 to 2 times the area moved the energy by 0.02 eV on average (1%), and 0.19 at most. On ten metallic faces two more held layers moved CO's and O's energies by 0.06 eV on average (2%), and by 0.13 at most.", "adsorption_energy_eV": {"r²SCAN+rVV10": -0.73, "rev-vdW-DF2": -0.58, "vdW-DF2": -0.53}, "agreement": "The 3 functionals agree on the sign. They span 0.20 eV, or 27% of r²SCAN+rVV10's value.", "log10_of_the_desorption_rate_per_s": {"about": "Only an estimate, which takes the binding energy for the barrier. Its prefactor of 1e16 per second is assumed, and could be off by two or three powers of ten. Each 0.1 eV of error in the energy is about another, and r²SCAN+rVV10 mostly binds too strongly, so the true rate is probably higher, and may lie outside the range. A reaction may come first.", "150 °C": {"r²SCAN+rVV10": 7, "range_over_the_functionals": [7, 10]}, "300 °C": {"r²SCAN+rVV10": 10, "range_over_the_functionals": [10, 11]}}, "in_r²SCAN+rVV10": {"geometry": {"about": "A bond here is a distance within 0.4 Å of the sum of two covalent radii, or 0.3 Å with H.", "binding": "No atom of it is within bonding distance of the surface, and it has no ordinary hydrogen bond.", "pair_that_comes_nearest_to_a_bond_ang": {"adsorbate In to surface Ru": 3.74}, "height_of_its_lowest_In_over_the_outermost_Ru_ang": 3.41, "its_most_changed_bonds_free_and_adsorbed_ang": {"In–C": [[2.169, 2.183], [2.169, 2.183], [2.169, 2.183]]}, "largest_move_in_the_slab_but_for_H_ang": {"Ru": 0.01}, "shortest_distance_to_its_periodic_images_ang": 5.34}, "parts_of_the_energy_eV": {"straining_the_slab": 0.01, "straining_the_adsorbate": 0.08, "between_its_periodic_images_without_the_slab": 0.0, "joining_the_two_in_those_shapes": -0.82}, "rVV10's_term_within_the_whole_eV": -0.49, "bader_charges_e": {"net_on_the_adsorbate's_atoms": 0.01}, "dipole_of_the_free_adsorbate_debye": 0.01, "work_function_clean_and_covered_eV": [5.08, 5.07], "d_band_centre_of_the_clean_site_from_the_fermi_level_eV": {"Ru": -1.82}, "structure": {"about": "In Å, from the slab's nearest atom, with z along the outward normal.", "cell_ang": [[10.788, 0.0, 0.0], [-5.394, 9.343, 0.0], [0.0, 0.0, 28.0]], "adsorbate": ["In 2.70 1.57 2.40", "C 2.69 3.73 2.70", "H 2.69 3.89 3.78", "H 1.81 4.20 2.27", "H 3.59 4.21 2.28", "C 4.58 0.50 2.70", "H 5.43 1.03 2.28", "H 4.54 -0.51 2.28", "H 4.71 0.42 3.78", "C 0.83 0.49 2.69", "H 0.69 0.41 3.78", "H -0.02 1.02 2.27", "H 0.87 -0.52 2.28"], "nearest_atoms_of_the_slab": ["H 0.00 0.00 0.00", "H 2.71 4.69 0.00", "H 5.42 0.00 0.00", "H 1.34 2.35 0.02", "H 4.07 2.35 0.02", "H 2.71 -0.01 0.02", "H 0.01 4.67 0.02", "H -1.33 2.34 0.02", "H 6.75 2.34 0.02", "H 1.36 -2.33 0.02", "H 4.06 -2.33 0.02", "H 5.40 4.67 0.02", "Ru 1.35 5.46 -1.02", "Ru -1.34 0.79 -1.02", "Ru 6.75 0.79 -1.02", "Ru 0.01 -1.55 -1.02", "Ru 4.06 5.46 -1.02", "Ru 5.40 -1.55 -1.02", "Ru 4.05 0.79 -1.01", "Ru 1.36 0.79 -1.01", "Ru 2.71 3.12 -1.01", "H 1.36 7.01 0.02", "H -2.69 0.01 0.02", "H 4.06 7.01 0.02"]}}, "as_the_other_functionals_relaxed_it": {"rev-vdW-DF2": {"lattice_longer_by_percent": 0.5, "distance_from_its_In_to_Ru_ang": 3.84}, "vdW-DF2": {"lattice_longer_by_percent": 3.6, "distance_from_its_In_to_Ru_ang": 4.14}}, "orbital_levels_from_the_vacuum_eV": {"about": "An empty level within 1.2 eV of the vacuum is left out.", "r²SCAN+rVV10": {"free_adsorbate": {"highest_filled": -6.04, "lowest_empty": -1.29}}}, "runs_below": "They are those on the slab with its adsorbate, and any that ran out of memory. The references' had like inputs, and are left out with their warnings. The first steps were stopped after six on purpose, which the DFT code can call a failure.", "run_times": ["relaxations with a learned potential, and not DFT (93 atoms): 29 s on one shared H100.", "search for poses with the learned potential PET-MAD-S 1.6.0 and D3 (93 atoms): 611 s on 16 vCPUs (AMD EPYC).", "r²SCAN+rVV10 first steps from several poses in the DFT code, 3 runs (93 atoms): 493 to 1,370 s each on 8 vCPUs (AMD EPYC).", "r²SCAN+rVV10 relaxation, 4 runs (93 atoms): 70 to 289 s each on 8 vCPUs (AMD EPYC).", "r²SCAN+rVV10 single point, 4 runs (93 atoms): 310 to 405 s each on 8 vCPUs (AMD EPYC).", "rev-vdW-DF2 relaxation (93 atoms): 360 s on 8 vCPUs (AMD EPYC).", "rev-vdW-DF2 single point (93 atoms): 86 s on 8 vCPUs (AMD EPYC).", "vdW-DF2 relaxation (93 atoms): 538 s on 8 vCPUs (AMD EPYC).", "vdW-DF2 single point (93 atoms): 405 s on 8 vCPUs (Intel Xeon)."]}